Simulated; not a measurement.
{"formula": "Sr3SnO", "space_group": "Pm-3m", "property": "vacancy", "of": {"defect": "Sn vacancy", "charge": 0}, "method": {"name": "r²SCAN+rVV10 supercell, relaxed in a fixed cell", "program": "dft", "known_error": "In 25 pure metals the vacancy's energy was 0.3 eV from the measured one on average and up to 1.1 eV off; no alloy or metallic compound was checked, and of magnetic compounds only two oxides, whose O vacancies were 0.3 and 0.9 eV too high."}, "notes": ["The values leave out spin–orbit coupling."], "caution": "The crystal's structure or ground state is in some doubt; see the notes after the results.", "structure": {"cell": {"a": 5.122}, "sites": [["Sr", "3c", 0, 0.5, 0.5], ["Sn", "1a", 0, 0, 0], ["O", "1b", 0.5, 0.5, 0.5]], "relaxed_in": "r²SCAN+rVV10", "starting_structure": "a calculated one from the Materials Project"}, "values": {"formation_energy_with_its_atom_put_in_its_element_eV": null, "element_as": null, "change_of_net_moment_muB": null}, "ground_state": {"method": "r²SCAN+rVV10", "program": "dft", "energy_above_hull_meV_per_atom": 0, "magnetic_order": "none"}, "notes_on_the_results": {"notes": ["Its energy isn't settled. The electrons or holes that it frees crowd the bands of so small a supercell, which can make its energy far too high. In a supercell of 50 atoms that repeats every 11.5 Å, the calculation gave 4.51 eV for the vacancy, against grey Sn (space group Fd-3m). A lone vacancy's energy in this crystal may be very different, so nothing here counts as a value. A learned potential (PET-OMat) gave DFT its first guess.", "The remaining notes are on the crystal's structure and ground state.", "The ground state's bands, in r²SCAN+rVV10, touch or overlap only slightly, and that functional can close a real gap."]}, "run_times": {"this_property": ["The learned potential PET-OMat, relaxations of a supercell with a vacancy (49 atoms, 1 defect position): 22 s on 16 vCPUs (Intel Xeon).", "r²SCAN+rVV10 relaxation in a fixed cell, 2 runs (18 k-points): 3.0 min (49 atoms, 4 steps) and 3.2 min (50 atoms, 3 steps) on 16 vCPUs (AMD EPYC).", "r²SCAN+rVV10 single point, 3 runs: from 29 s (5 atoms, 1,200 k-points) to 5.3 min (49 atoms, 120 k-points) on 16 vCPUs, summing to 6.9 min.", "r²SCAN+rVV10 single point (5 atoms, 180 k-points): 16 s on 4 vCPUs (Intel Xeon).", "Together these used 3.6 vCPU-hours.", "Its runs, timed or not, include those on the perfect crystal, but not any shared ones behind its element's energy."]}}